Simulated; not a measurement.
{"subject": "Diffusion of one Pt adatom on two layers of pseudomorphic Pt on Ir(111)", "series": ["Adatoms on two layers of pseudomorphic Pt on Ir(111), in which the adatom changes", "Pt adatoms on Ir(111), with a pseudomorphic cap beneath them, in which the cap changes"], "substrate": "The cell has Ir₄₈Pt₃₂ and one adatom, in 10.84 × 10.84 Å at 60°, and is 24.4 Å high. It was cut from the fcc crystal (a = 3.834 Å in r²SCAN+rVV10), with close-packed rows along x, and its lowest 32 atoms are held. The added element's arrangement is a chosen model, begun on the sites that continue the metal's own stacking, and wasn't compared with others, such as mixed, clustered or misfitted ones. The clean slab was relaxed in each semilocal method, also from one random shake, which found nothing lower by over 0.02 eV. No other reconstruction was tried, whatever the real face does.", "method": {"r²SCAN+rVV10": "Plane-wave PAW in the DFT code, with a cutoff of 570 eV (the middle of a smooth one), 3 × 3 k-points centred on Γ, Gaussian smearing of 0.15 eV extrapolated to zero, and a dipole correction. Sites and saddles were run without spin, unless a test of each found a lower magnetic state. Each site and saddle is converged to 0.03 eV/Å on DFT's own forces, and each saddle's DFT curvature along its path is negative or nearly zero, unless a doubt says otherwise. Forces had an SCF tolerance of 1e-6 eV an atom, which is looser than the default. Each energy had the default, and the program's search for lower electronic states.", "PBEsol": "Converged in the same way at its own lattice constant (-0.1%), with a cutoff of 420 eV. Its points began at r²SCAN+rVV10's, and it had no search of its own for other sites or paths.", "RPBE": "Converged in the same way at its own lattice constant (+1.4%), with a cutoff of 420 eV. Its points began at r²SCAN+rVV10's, and it had no search of its own for other sites or paths.", "search": "The learned potential PET-MAD-S v1.6.0 and then PET-OMAD-S v1.0.0, corrected to this case's 10 r²SCAN+rVV10 points, proposed the structures. From 6 unlike places it found 2 sites and traced 2 paths between sites, and 4 exchanges with one surface atom, of which DFT followed the lowest if it came within about 0.6 eV of the hops. Every energy here is DFT's, but which sites a saddle joins, and the stability of each point in other directions, rest on that corrected potential. An exchange that DFT didn't follow can still end far below the adatom's lowest site.", "left_out": "The energies have no zero-point or thermal part, and no spin–orbit coupling. The cell is neutral, and the surface has no defects but those named."}, "known_errors": ["No measurement on a strained, capped, alloyed or partly covered metal was compared. Against 87 measured barriers on flat faces, mostly of metals, r²SCAN+rVV10's median error is 26% (0.08 eV), more often too high than too low, which misses our mark of 20%. Between cases that share an adatom or a substrate and differ by over 0.1 eV, it has the right order in 169 of 186 pairs, with a mean error of 47% of the mean difference. The measurements have errors too, and those of different laboratories sometimes differ severalfold. On the 67 that all three have, the median errors are 25% in r²SCAN+rVV10, 26% in PBEsol and 19% in RPBE.", "Against 26 measured adsorption energies of metal atoms, nearly all on metals, r²SCAN+rVV10's median error is 26% (0.53 eV; always guessing the measured median gives 15%), and it binds too strongly in 21. That misses our mark of 10%.", "A harder search from other starts, begun on another potential, was made for 24 random cases of this sort. It changed none of 31 barriers by over 0.03 eV, and 2 more had a value in only one of the searches. Rearranged structures are only met by chance, and it met one over 0.1 eV below the usual search's lowest in 1 of those cases. In one its lowest site was 1.6 eV (20%) higher.", "In 15 random cases on flat metals, two more layers with a finer k-mesh and more vacuum changed barriers by a mean of 0.01 eV (2% of their mean size) and at most 0.03 eV, and adsorption energies by a mean of 0.04 eV (1% or less of their mean size) and at most 0.14 eV. In 1 case the larger cell gave no barrier. In one more the two cells' lowest sites were unlike structures, 2.8 eV apart.", "In 11 random cases on flat metals, a wider cell changed barriers by a mean of 0.01 eV (3% of their mean size) and at most 0.07 eV, and adsorption energies by a mean of 0.04 eV (1% of their mean size) and at most 0.11 eV. In one more the two cells' lowest sites were unlike structures, 1.1 eV apart."], "meanings": "An adsorption energy is from the clean slab and the free atom, and is negative where the atom binds. A barrier for hopping is the highest saddle on the lowest route that was found from the adatom's lowest site to a copy of it, less that site's energy. A structure counts as rearranged, and not as a site, if an atom of the slab has left its place, or if the adatom lies over 2 Å below where it would touch the slab from above (by covalent radii).", "energies_eV": {"barrier for hopping, in the easiest direction": {"r²SCAN+rVV10": 0.272, "PBEsol": 0.255, "RPBE": 0.234}, "adsorption energy": {"r²SCAN+rVV10": -4.478, "PBEsol": -4.706, "RPBE": -3.533}}, "agreement_between_methods": ["The barrier for hopping spans 0.038 eV among these 3 methods, or 15% of their mean size.", "The adsorption energy spans 1.173 eV among these 3 methods, or 28% of their mean size.", "They agree on the sign of each energy that more than one of them gives."], "rates_per_second": {"about": "At 25, 100, 250 and 400 °C, for crossing one copy of that saddle from the site that its barrier counts from, by transition-state theory with no tunnelling or recrossing. Every method takes r²SCAN+rVV10's prefactors, which treat the adatom alone, on a held slab, as a quantum harmonic oscillator. The prefactors haven't been checked against measurements, and an error of 0.1 eV in a barrier changes a rate 49-fold at 25 °C and 5.6-fold at 400 °C.", "hopping, in the easiest direction": {"prefactor": "1.8e12, 1.8e12, 1.8e12, 1.8e12 (from vibrations of 2.2, 2.2 and 4.6 THz at the site, and 2.8 and 4.5 THz across the saddle)", "r²SCAN+rVV10": "4.6e7, 3.9e8, 4.4e9, 1.7e10", "PBEsol": "9.0e7, 6.6e8, 6.4e9, 2.3e10", "RPBE": "2.0e8, 1.3e9, 1.0e10, 3.2e10", "fastest_over_slowest": "4.4, 3.3, 2.3, 1.9"}}, "routes_in_r²SCAN+rVV10": {"barrier for hopping, in the easiest direction": "Routes of this height span the whole plane. On the corrected potential one of them has 2 moves, of 1.6 and 1.6 Å, and advances by (1.4, 2.3) Å."}, "sites_and_saddles_in_r²SCAN+rVV10": {"lowest site": {"place": "an fcc hollow (above no atom of the second layer)", "nearest_neighbours_A": "3 Pt at 2.56", "height_over_the_clean_slab's_outermost_atom_A": 1.97, "most_displaced_atom_of_the_slab": "Pt, by 0.06 Å", "adatom's_Bader_charge_e": -0.01, "adatom's_Hirshfeld_moment_muB": 0.0, "change_in_the_work_function_eV": -0.47, "atoms_around_the_adatom_A": "Pt 0.00 0.00 0.00; Pt -1.41 -0.81 -1.98; Pt 0.00 1.62 -1.98; Pt 1.41 -0.81 -1.98; Pt 0.00 -3.14 -1.96; Pt -2.72 1.57 -1.96; Pt 2.72 1.57 -1.96"}, "saddle of the hop": {"energy_over_the_lowest_site_eV": 0.272, "place": "a bridge", "nearest_neighbours_A": "1 Pt at 2.50, 1 Pt at 2.51, 1 Pt at 2.92", "height_over_the_clean_slab's_outermost_atom_A": 1.98, "most_displaced_atom_of_the_slab": "Pt, by 0.11 Å", "adatom's_Bader_charge_e": -0.02, "adatom's_Hirshfeld_moment_muB": 0.0, "change_in_the_work_function_eV": -0.42, "adatom's_rough_share_of_the_motion_along_the_path": 0.93, "atoms_around_the_adatom_A": "Pt 0.00 0.00 0.00; Pt 0.66 -1.29 -2.05; Pt -0.79 1.21 -2.05; Pt 1.94 1.12 -1.88; Pt -2.09 -1.20 -1.91; Pt 3.35 -1.22 -1.97; Pt 0.62 3.51 -1.97; Pt -0.75 -3.58 -1.97; Pt -3.48 1.14 -1.97"}, "other site 1": {"energy_over_the_lowest_site_eV": 0.153, "place": "an hcp hollow (above an atom of the second layer)", "nearest_neighbours_A": "3 Pt at 2.57", "height_over_the_clean_slab's_outermost_atom_A": 2.01, "most_displaced_atom_of_the_slab": "Pt, by 0.04 Å", "adatom's_Bader_charge_e": -0.01, "adatom's_Hirshfeld_moment_muB": 0.0, "change_in_the_work_function_eV": -0.46, "atoms_around_the_adatom_A": "Pt 0.00 0.00 0.00; Pt -1.39 0.80 -2.01; Pt 1.39 0.80 -2.01; Pt 0.00 -1.60 -2.01; Pt 0.00 3.15 -2.00; Pt 2.73 -1.57 -2.00; Pt -2.73 -1.57 -2.00"}}, "clean_surface": {"work_function_eV": {"r²SCAN+rVV10": 5.84, "PBEsol": 5.82, "RPBE": 5.56}, "top_layer's_d_band_centre_from_the_Fermi_level_eV": {"r²SCAN+rVV10": {"Pt": -2.44}}}, "free_atom": {"moment_muB": {"r²SCAN+rVV10": 2.0, "PBEsol": 2.0, "RPBE": 2.0}, "has_fractional_occupations_in": ["PBEsol"]}, "run_times": ["r²SCAN+rVV10 relaxation of a bulk metal in the DFT code (1 atoms): 12 s on 8 vCPUs (AMD EPYC).", "r²SCAN+rVV10 relaxation of a clean slab (80 atoms): 810 s on 16 vCPUs (AMD EPYC).", "search for sites and paths on the learned potential PET-MAD-S v1.6.0 (81 atoms): 316 s on 8 vCPUs (AMD EPYC).", "r²SCAN+rVV10 single points that steer the search in the DFT code, 3 runs (81 atoms): 919 to 1,798 s each on 16 vCPUs (Intel Xeon).", "search for sites and paths on the learned potential PET-OMAD-S v1.0.0, corrected to the DFT points so far, 2 runs (81 atoms): 144 to 237 s each on 8 vCPUs (AMD EPYC).", "r²SCAN+rVV10 points that settle a minimum, and its search for lower states, in the DFT code, 2 runs (81 atoms): 954 to 1,430 s each on 16 vCPUs (AMD EPYC, Intel Xeon).", "r²SCAN+rVV10 points that settle a saddle, and its search for lower states, in the DFT code (81 atoms): 1,372 s on 16 vCPUs (AMD EPYC).", "r²SCAN+rVV10 single point of a clean slab, with the search for lower states, in the DFT code (80 atoms): 1,165 s on 16 vCPUs (AMD EPYC).", "r²SCAN+rVV10 states of a free atom in the DFT code (1 atoms): 323 s on 8 vCPUs (AMD EPYC).", "r²SCAN+rVV10 single points for the adatom's vibrations in the DFT code, 2 runs (81 atoms): 471 to 676 s each on 16 vCPUs (Intel Xeon).", "PBEsol relaxation of a bulk metal in the DFT code (1 atoms): 8 s on 8 vCPUs (AMD EPYC).", "PBEsol relaxation of a clean slab, 2 runs (80 atoms): 22 to 259 s each on 16 vCPUs (AMD EPYC).", "PBEsol single point of a clean slab, with the search for lower states, in the DFT code (80 atoms): 334 s on 16 vCPUs (AMD EPYC).", "PBEsol states of a free atom in the DFT code (1 atoms): 16 s on 8 vCPUs (AMD EPYC).", "PBEsol points that settle a minimum, and its search for lower states, in the DFT code, 2 runs (81 atoms): 243 to 419 s each on 16 vCPUs (AMD EPYC).", "PBEsol points that settle a saddle, and its search for lower states, in the DFT code (81 atoms): 483 s on 16 vCPUs (Intel Xeon).", "RPBE relaxation of a bulk metal in the DFT code (1 atoms): 9 s on 8 vCPUs (AMD EPYC).", "RPBE relaxation of a clean slab, 2 runs (80 atoms): 24 to 276 s each on 16 vCPUs (AMD EPYC).", "RPBE single point of a clean slab, with the search for lower states, in the DFT code (80 atoms): 299 s on 16 vCPUs (AMD EPYC).", "RPBE states of a free atom in the DFT code (1 atoms): 24 s on 8 vCPUs (AMD EPYC).", "RPBE points that settle a minimum, and its search for lower states, in the DFT code, 2 runs (81 atoms): 461 to 465 s each on 16 vCPUs (AMD EPYC).", "RPBE points that settle a saddle, and its search for lower states, in the DFT code (81 atoms): 396 s on 16 vCPUs (AMD EPYC)."]}